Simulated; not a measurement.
{"molecule": "ScCl3(thf)", "what": "The cross section and rate for the ionisation of trichloro(tetrahydrofuran)scandium by electrons, with its polarisability, in the gas", "formula": "C4H8Cl3OSc", "ligands": {"thf": "tetrahydrofuran"}, "about": "Each species is calculated as one molecule in vacuum, in its lowest form found. Molecules are chosen to fill series, and some have never been made.", "series": ["The ions of MCl3(thf), in the gas", "The ions of ScCl3L (L neutral), in the gas"], "method": {"structure": "The lowest form found of the neutral, a singlet, from starts that the learned potential OrbMol-v2 proposed. It was relaxed in ωB97X-D3(BJ), in PySCF.", "cross_section": "The binary-encounter-Bethe (BEB) model of Kim and Rudd (Phys. Rev. A 50, 3954), a formula with no fitted constant, on the binding and kinetic energies of Hartree–Fock orbitals from PySCF 2.15.1. Those are in def2-TZVP. The level with the largest share (95%) of the orbital that ωB97X-D3(BJ)'s ion lacks is moved to ωB97M-V's vertical ionisation energy, as is any that lies above that, and the others keep Hartree–Fock's energies, which are often too deep. The rates depend strongly on those levels, so they're rougher than the peak. It's the total over all the ions that a collision gives, but leaves out excitation followed by autoionisation. Orbitals of like energies are listed together. Atoms beyond Ne have that basis uncontracted, and SBKJC core potentials, after Huo and Kim (Chem. Phys. Lett. 319, 576). Ionisation from those cores is left out.", "on_G₀W₀'s_levels": "The same sum, on ωB97X-D3(BJ)'s orbitals in that basis, with their binding energies from PySCF's G₀W₀ (density-fitted, by analytic continuation), and with no level moved. Each estimates a band of the photoelectron spectrum, without spin–orbit coupling, though beyond about 20 eV a real band often breaks up into satellites. Levels that DFT puts deeper than 40 eV only keep DFT's energies, and are marked so. A level's make-up is Löwdin's, in the free atoms' orbitals.", "dipole_and_polarisability": "ωB97M-V without its VV10 term, in PySCF, with all electrons in x2c-TZVPPall and diffuse functions. The polarisability is the electronic part alone, from the dipole in small static fields."}, "checks_against_measurements": ["On 1 measured peak cross section of a transition metal's compound, BEB on Hartree–Fock's levels is off by 0.30 Å² (2.0%), but that is too few to judge. BEB on G₀W₀'s levels is off by 9.7%.", "The rates, and the cross sections away from the peak, aren't checked.", "On 23 measured first photoelectron bands of transition metals' compounds (mostly closed shells), G₀W₀ is off by a mean of 0.25 eV (2.6%) and at most 0.7 eV, which passes the limit of 5% that was set beforehand. Their deeper levels aren't checked.", "On 16 measured polarisabilities (of hydrides, halides, three metallocenes and OsO4), ωB97M-V is off by a mean of 0.31 Å³ (3.6%), which passes the limit of 6% that was set beforehand, as do its trends. It had no case like this one, so this counts as unchecked."], "vertical_ionisation_energy_eV": {"ωB97M-V": 10.77, "PBE0-D3(BJ)": 10.23, "r²SCAN-D4": 9.91, "B2GP-PLYP-D3(BJ)": 10.77}, "Hartree–Fock_orbitals_[binding_eV,kinetic_eV,electrons]": [[11.7, 23.2, 2, "moved to the ionisation energy"], [12.1, 22.8, 6], [12.4, 22.2, 4], [12.9, 27.3, 4], [13.5, 24.9, 2], [13.7, 47.0, 2], [14.2, 30.1, 2], [14.6, 36.4, 2], [15.0, 34.7, 2], [15.8, 46.4, 2], [16.9, 38.6, 2], [17.6, 27.6, 2], [18.0, 43.2, 2], [20.3, 35.5, 4], [23.4, 37.5, 2], [23.7, 41.5, 2], [28.3, 15.7, 6], [28.7, 39.6, 2], [30.3, 40.6, 2], [39.4, 67.4, 2], [45.5, 56.7, 6], [73.2, 32.6, 2], [307.6, 436.0, 8], [561.8, 794.4, 2]], "BEB_cross_section_Å²": {"12 eV": 0.163, "15 eV": 2.5, "20 eV": 7.56, "30 eV": 14.8, "50 eV": 21.1, "70 eV": 22.5, "100 eV": 22.1, "200 eV": 17.6, "500 eV": 10.4, "1000 eV": 6.29}, "its_peak": {"eV": 76, "Å²": 22.6}, "BEB_rate_coefficient_for_Maxwellian_electrons_m³_per_s": {"kT = 2 eV": {"value": 3.3e-16, "with_the_methods'_highest_and_lowest_ionisation_energies": [3.3e-16, 3.9e-16]}, "kT = 3 eV": {"value": 3.4e-15, "with_the_methods'_highest_and_lowest_ionisation_energies": [3.4e-15, 3.7e-15]}, "kT = 5 eV": {"value": 2.6e-14, "with_the_methods'_highest_and_lowest_ionisation_energies": [2.6e-14, 2.7e-14]}, "kT = 10 eV": {"value": 1.5e-13, "with_the_methods'_highest_and_lowest_ionisation_energies": [1.5e-13, 1.5e-13]}}, "on_G₀W₀'s_levels": {"G₀W₀_levels_[binding_eV,kinetic_eV,electrons,make-up]": [[10.9, 23.5, 2, "100% Cl 3p"], [11.3, 24.5, 4, "91% Cl 3p"], [11.5, 23.2, 6, "91% Cl 3p"], [12.0, 28.8, 2, "86% Cl 3p"], [12.0, 31.7, 2, "78% Cl 3p"], [12.3, 46.3, 2, "39% O 2p, 20% H 1s"], [12.5, 25.8, 2, "85% Cl 3p"], [13.5, 30.3, 2, "52% C 2p, 45% H 1s"], [13.6, 38.2, 2, "79% C 2p"], [14.0, 35.5, 2, "72% C 2p, 23% H 1s"], [14.4, 48.7, 2, "41% C 2p, 39% O 2p"], [15.7, 37.6, 2, "48% C 2p, 26% H 1s"], [16.4, 28.5, 2, "64% C 2p, 30% H 1s"], [16.6, 43.9, 2, "40% C 2p, 34% O 2p"], [18.5, 34.0, 4, "49% C 2p, 25% O 2p"], [21.2, 39.4, 2, "31% C 2p, 29% C 2s"], [21.3, 41.9, 2, "33% C 2s, 27% H 1s"], [23.6, 15.9, 6, "90% Cl 3s"], [25.3, 41.3, 2, "52% C 2s, 20% H 1s"], [26.4, 42.2, 2, "54% C 2s"], [33.6, 67.1, 2, "58% O 2s"], [39.6, 56.1, 6, "98% Sc 3p"], [62.8, 32.3, 2, "98% Sc 3s", "DFT's"], [281.5, 435.5, 8, "99% C 1s", "DFT's"], [525.4, 793.8, 2, "100% O 1s", "DFT's"]], "BEB_cross_section_Å²": {"12 eV": 0.454, "15 eV": 3.72, "20 eV": 9.51, "30 eV": 17.7, "50 eV": 24.4, "70 eV": 25.7, "100 eV": 25.0, "200 eV": 19.7, "500 eV": 11.5, "1000 eV": 6.95}, "its_peak": {"eV": 73, "Å²": 25.7}, "BEB_rate_coefficient_for_Maxwellian_electrons_m³_per_s": {"kT = 2 eV": 4.9e-16, "kT = 3 eV": 4.7e-15, "kT = 5 eV": 3.3e-14, "kT = 10 eV": 1.8e-13}, "agreement": "Its first level, at 10.94 eV, is 2% above ωB97M-V's vertical ionisation energy without its spin–orbit shift. Its peak is 14% above that on Hartree–Fock's levels, and its rate at kT = 3 eV is 38% above theirs."}, "in_ωB97M-V": {"dipole_moment_D": 7.23, "mean_polarisability_Å³": 18.5}, "atoms_in_ωB97X-D3(BJ)_Å": "Sc 0.000 0.000 0.000; Cl -0.883 -0.196 -2.112; Cl -1.274 -0.879 1.713; Cl 2.275 -0.113 0.298; C -2.032 3.554 1.227; C -1.191 3.042 2.401; C 0.062 2.540 1.705; O -0.424 2.015 0.429; C -1.776 2.509 0.150; H -3.102 3.637 1.465; H -1.676 4.543 0.897; H -0.965 3.819 3.145; H -1.698 2.206 2.907; H 0.580 1.727 2.232; H 0.781 3.341 1.475; H -1.778 2.889 -0.879; H -2.466 1.654 0.227", "run_times": ["ωB97X-D3(BJ) relaxations of a neutral species, with its vibrations, and its single points in four functionals and with spin–orbit coupling, and its ions at that structure, its Hartree–Fock orbitals and its dipole in small fields, in PySCF (17 atoms): 1,302 s on 8 vCPUs (AMD EPYC).", "ωB97X-D3(BJ) single points of a neutral and its cation, with the neutral's Hartree–Fock orbitals and G0W0 levels, in PySCF (17 atoms): 342 s on 8 vCPUs (AMD EPYC)."]}